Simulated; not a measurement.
{"formula": "AgNbO3", "space_group": "Pbcm", "property": "effective masses", "method": {"name": "r²SCAN without spin–orbit coupling or phonons, as the bare bands' conductivity masses, averaged over each edge's carriers at 300 K", "program": "The DFT code and BoltzTraP2 26.3.1", "known_error": "We have no test on bands as narrow as its holes', whose masses depend strongly on the functional, and whose real carriers often hop as small polarons, while in our tests the electrons' masses of 12 semiconductors were 8% off HSE06's."}, "notes": ["A carrier's mass is the harmonic mean over directions.", "The distance to the next band is the least at one k-point, among the states within 0.1 eV of the edge.", "Coordinates of k are in the reciprocal axes of the conventional cell.", "The remaining notes are on the crystal's structure and ground state.", "A real form can lie above another if it is made at high pressure or temperature. DFT can also misrank two forms, as r²SCAN puts rutile above anatase, and hcp Co above bcc.", "r²SCAN puts Cu's and Ag's filled d levels too high, so such a compound's gap is typically 0.8 to 1.5 eV too narrow, and can close."], "structure": {"cell": {"a": 5.575, "b": 5.639, "c": 15.578}, "sites": [["Ag", "4c", 0.2415, 0.25, 0], ["Ag", "4d", 0.2376, 0.2201, 0.25], ["Nb", "8e", 0.2565, 0.7183, 0.125], ["O", "4c", 0.8088, 0.25, 0], ["O", "4d", 0.3053, 0.7715, 0.25], ["O", "8e", 0.0414, 0.0339, 0.6398], ["O", "8e", 0.461, 0.0413, 0.1102]], "relaxed_in": "r²SCAN", "starting_structure": "a calculated one from the Materials Project"}, "values": {"electron_mass_mₑ": 0.64, "electron_masses_by_direction_mₑ": {"along c": 0.39, "along b": 0.86, "along a": 1.1}, "electron_density_of_states_mass_mₑ": 2.0, "effective_density_of_conduction_states_at_300_K_per_cm3": 7.1e+19, "conduction_bottom_at": "near k = (0.5, 0.48, 0)", "distance_to_the_next_conduction_band_eV": 0.0, "hole_mass_mₑ": 7.0, "hole_masses_by_direction_mₑ": {"along c": 5.0, "along b": 8.2, "along a": 9.3}, "hole_density_of_states_mass_mₑ": 9.9, "effective_density_of_valence_states_at_300_K_per_cm3": 7.8e+20, "valence_top_at": "near k = (0.45, 0.15, 0)", "distance_to_the_next_valence_band_eV": 0.0}, "ground_state": {"method": "r²SCAN", "program": "dft", "energy_above_hull_meV_per_atom": 15, "magnetic_order": "none"}, "notes_on_the_results": {"notes": ["The remaining notes are on the crystal's structure and ground state.", "The crystal's relaxation began in space group Pmc2_1 with 40 atoms in the primitive cell, and ended within 0.03 Å of the higher symmetry of space group Pbcm.", "The crystal lies 15 meV per atom above another structure of this formula, one built by analogy in space group C2/m."]}, "run_times": {"this_property": ["r²SCAN single point with band energies, 6 runs (40 atoms, 18 k-points): from 22 s (bands at 33 k-points) to 3.0 min (bands at 320 k-points) on 16 vCPUs (AMD EPYC), summing to 11 min.", "r²SCAN single point with band energies (40 atoms, 18 k-points, bands at 2 k-points): 25 s on 4 vCPUs (AMD EPYC).", "BoltzTraP2, band interpolation and Boltzmann transport (40 atoms, 21 bands, 690 irreducible k-points): 18 s on 4 vCPUs (Intel Xeon).", "Together these used 3.0 vCPU-hours."]}}